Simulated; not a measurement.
{"series": "Ions by the loss of NMe2 from AlHₙ(NMe2), in the gas", "what_changes": "the number of H ligands, n", "about": "These values are gathered from the members' own records, and the series may have further members that aren't given here. A pair of members is compared in the methods that have both. The methods disagree on it if two put it in opposite orders, each by more than any stated margin, and it's otherwise too close to tell if one is within that margin. Signs are counted likewise. A percentage is null where the mean size is within the margin. Agreement between methods doesn't show that they're right.", "quantities": [{"quantity": "the threshold at 0 K of dissociative attachment, with the electron on what is lost, in eV", "methods_and_checks": ["A threshold is the least energy that an electron has to bring for the parts at rest, with no barrier or resonance calculated, and a negative one means that the step gives out energy. Single points in PySCF, in a triple-zeta basis with diffuse functions (quadruple zeta for CCSD(T)), on ωB97X-D3(BJ) structures, with a shared spin–orbit shift and, unless the value is vertical, zero-point energy. A member may never have been made. Each ion has the lowest form that any start reached. Other isomers weren't searched for, and may lie lower. Thresholds of attachment aren't checked against measurements."], "members": [{"member": "e⁻ + Al(NMe2) → Al + NMe2⁻", "ωB97M-V": 3.34, "PBE0-D3(BJ)": 3.2, "r²SCAN-D4": 3.13, "B2GP-PLYP-D3(BJ)": 3.31, "CCSD(T)": 3.3}, {"member": "e⁻ + AlH(NMe2) → AlH + NMe2⁻", "ωB97M-V": 1.84, "PBE0-D3(BJ)": 2.12, "r²SCAN-D4": 2.22, "B2GP-PLYP-D3(BJ)": 2.09, "CCSD(T)": 2.0}, {"member": "e⁻ + AlH2(NMe2) → AlH2 + NMe2⁻", "ωB97M-V": 3.65, "PBE0-D3(BJ)": 3.44, "r²SCAN-D4": 3.37, "B2GP-PLYP-D3(BJ)": 3.62, "CCSD(T)": 3.62}], "agreement": {"margin": 0.05, "all methods": {"on_each_member's_sign": {"agree": 3, "disagree": 0}, "on_each_pair's_order": {"agree": 3, "disagree": 0}}, "PBE0-D3(BJ) against ωB97M-V": {"on_each_member's_sign": {"agree": 3, "disagree": 0}, "on_each_pair's_order": {"agree": 3, "disagree": 0}, "mean_difference": -0.0233, "mean_absolute_difference_as_percent_of_the_mean_size": 7.1, "mean_absolute_difference_in_changes_between_members_as_percent_of_their_mean_size": 27.1}, "r²SCAN-D4 against ωB97M-V": {"on_each_member's_sign": {"agree": 3, "disagree": 0}, "on_each_pair's_order": {"agree": 3, "disagree": 0}, "mean_difference": -0.0367, "mean_absolute_difference_as_percent_of_the_mean_size": 9.9, "mean_absolute_difference_in_changes_between_members_as_percent_of_their_mean_size": 36.5}, "B2GP-PLYP-D3(BJ) against ωB97M-V": {"on_each_member's_sign": {"agree": 3, "disagree": 0}, "on_each_pair's_order": {"agree": 3, "disagree": 0}, "mean_difference": 0.0633, "mean_absolute_difference_as_percent_of_the_mean_size": 3.5, "mean_absolute_difference_in_changes_between_members_as_percent_of_their_mean_size": 15.5}, "CCSD(T) against ωB97M-V": {"on_each_member's_sign": {"agree": 3, "disagree": 0}, "on_each_pair's_order": {"agree": 3, "disagree": 0}, "mean_difference": 0.03, "mean_absolute_difference_as_percent_of_the_mean_size": 2.6, "mean_absolute_difference_in_changes_between_members_as_percent_of_their_mean_size": 11.0}}}, {"quantity": "the threshold at 0 K of dissociative ionisation, in eV", "methods_and_checks": ["A threshold is the least energy that an electron has to bring for the parts at rest, with no barrier or resonance calculated, and a negative one means that the step gives out energy. Single points in PySCF, in a triple-zeta basis with diffuse functions (quadruple zeta for CCSD(T)), on ωB97X-D3(BJ) structures, with a shared spin–orbit shift and, unless the value is vertical, zero-point energy. A member may never have been made. Each ion has the lowest form that any start reached. Other isomers weren't searched for, and may lie lower. The check that follows covers only the members that are marked as within it. On 16 measured thresholds of dissociative ionisation (of halomethanes, three hydrides and three carbonyls), ωB97M-V is off by a mean of 0.25 eV (2.1%), which passes the limit of 3% that was set beforehand, as do its trends."], "members": [{"member": "e⁻ + Al(NMe2) → Al⁺ + NMe2 + 2 e⁻", "ωB97M-V": 9.46, "PBE0-D3(BJ)": 9.68, "r²SCAN-D4": 9.69, "B2GP-PLYP-D3(BJ)": 9.66, "CCSD(T)": 9.77}, {"member": "e⁻ + AlH(NMe2) → AlH⁺ + NMe2 + 2 e⁻", "ωB97M-V": 10.51, "PBE0-D3(BJ)": 10.64, "r²SCAN-D4": 10.63, "B2GP-PLYP-D3(BJ)": 10.66, "CCSD(T)": 10.8}, {"member": "e⁻ + AlH2(NMe2) → AlH2⁺ + NMe2 + 2 e⁻", "ωB97M-V": 11.08, "PBE0-D3(BJ)": 11.06, "r²SCAN-D4": 11.05, "B2GP-PLYP-D3(BJ)": 11.14, "CCSD(T)": 11.23}], "agreement": {"margin": 0.05, "all methods": {"on_each_member's_sign": {"agree": 3, "disagree": 0}, "on_each_pair's_order": {"agree": 3, "disagree": 0}}, "PBE0-D3(BJ) against ωB97M-V": {"on_each_member's_sign": {"agree": 3, "disagree": 0}, "on_each_pair's_order": {"agree": 3, "disagree": 0}, "mean_difference": 0.11, "mean_absolute_difference_as_percent_of_the_mean_size": 1.2, "mean_absolute_difference_in_changes_between_members_as_percent_of_their_mean_size": 14.8}, "r²SCAN-D4 against ωB97M-V": {"on_each_member's_sign": {"agree": 3, "disagree": 0}, "on_each_pair's_order": {"agree": 3, "disagree": 0}, "mean_difference": 0.107, "mean_absolute_difference_as_percent_of_the_mean_size": 1.2, "mean_absolute_difference_in_changes_between_members_as_percent_of_their_mean_size": 16.0}, "B2GP-PLYP-D3(BJ) against ωB97M-V": {"on_each_member's_sign": {"agree": 3, "disagree": 0}, "on_each_pair's_order": {"agree": 3, "disagree": 0}, "mean_difference": 0.137, "mean_absolute_difference_as_percent_of_the_mean_size": 1.3, "mean_absolute_difference_in_changes_between_members_as_percent_of_their_mean_size": 8.6}, "CCSD(T) against ωB97M-V": {"on_each_member's_sign": {"agree": 3, "disagree": 0}, "on_each_pair's_order": {"agree": 3, "disagree": 0}, "mean_difference": 0.25, "mean_absolute_difference_as_percent_of_the_mean_size": 2.4, "mean_absolute_difference_in_changes_between_members_as_percent_of_their_mean_size": 9.9}}}, {"quantity": "the threshold at 0 K of dissociative attachment, with the electron on what remains, in eV", "methods_and_checks": ["A threshold is the least energy that an electron has to bring for the parts at rest, with no barrier or resonance calculated, and a negative one means that the step gives out energy. Single points in PySCF, in a triple-zeta basis with diffuse functions (quadruple zeta for CCSD(T)), on ωB97X-D3(BJ) structures, with a shared spin–orbit shift and, unless the value is vertical, zero-point energy. A member may never have been made. Each ion has the lowest form that any start reached. Other isomers weren't searched for, and may lie lower. Thresholds of attachment aren't checked against measurements."], "members": [{"member": "e⁻ + Al(NMe2) → Al⁻ + NMe2", "ωB97M-V": 3.48, "PBE0-D3(BJ)": 3.09, "r²SCAN-D4": 2.95, "B2GP-PLYP-D3(BJ)": 3.47, "CCSD(T)": 3.37}, {"member": "e⁻ + AlH(NMe2) → AlH⁻ + NMe2", "ωB97M-V": 2.25, "PBE0-D3(BJ)": 2.19, "r²SCAN-D4": 2.2, "B2GP-PLYP-D3(BJ)": 2.44, "CCSD(T)": 2.31}, {"member": "e⁻ + AlH2(NMe2) → AlH2⁻ + NMe2", "ωB97M-V": 3.01, "PBE0-D3(BJ)": 2.85, "r²SCAN-D4": 2.84, "B2GP-PLYP-D3(BJ)": 3.15, "CCSD(T)": 3.01}], "agreement": {"margin": 0.05, "all methods": {"on_each_member's_sign": {"agree": 3, "disagree": 0}, "on_each_pair's_order": {"agree": 3, "disagree": 0}}, "PBE0-D3(BJ) against ωB97M-V": {"on_each_member's_sign": {"agree": 3, "disagree": 0}, "on_each_pair's_order": {"agree": 3, "disagree": 0}, "mean_difference": -0.203, "mean_absolute_difference_as_percent_of_the_mean_size": 7.0, "mean_absolute_difference_in_changes_between_members_as_percent_of_their_mean_size": 26.8}, "r²SCAN-D4 against ωB97M-V": {"on_each_member's_sign": {"agree": 3, "disagree": 0}, "on_each_pair's_order": {"agree": 3, "disagree": 0}, "mean_difference": -0.25, "mean_absolute_difference_as_percent_of_the_mean_size": 8.6, "mean_absolute_difference_in_changes_between_members_as_percent_of_their_mean_size": 39.0}, "B2GP-PLYP-D3(BJ) against ωB97M-V": {"on_each_member's_sign": {"agree": 3, "disagree": 0}, "on_each_pair's_order": {"agree": 3, "disagree": 0}, "mean_difference": 0.107, "mean_absolute_difference_as_percent_of_the_mean_size": 3.9, "mean_absolute_difference_in_changes_between_members_as_percent_of_their_mean_size": 16.3}, "CCSD(T) against ωB97M-V": {"on_each_member's_sign": {"agree": 3, "disagree": 0}, "on_each_pair's_order": {"agree": 3, "disagree": 0}, "mean_difference": -0.0167, "mean_absolute_difference_as_percent_of_the_mean_size": 1.9, "mean_absolute_difference_in_changes_between_members_as_percent_of_their_mean_size": 13.8}}}]}